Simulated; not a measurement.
{"formula": "Hf2IrPt5", "space_group": "Pbam", "property": "optical response and colour of a metal", "method": {"name": "r²SCAN", "program": "dft", "known_error": "In our tests on 21 metals, its reflectance near 633 nm missed the measured one by 4 percentage points in the median, but by 19 to 28 in copper, TiN and AuAl₂, and in an earlier test by 38 in VN."}, "notes": ["The spectrum is that of independent particles, without local fields or spin–orbit coupling. The free electrons' damping isn't calculated, but taken as 0.1 eV. The transitions between bands are smeared by 0.1 eV, and their lifetimes, which would smooth peaks and dips, are left out.", "A reflectance is a flat surface's at normal incidence, and the colour is that of its mirror reflection in daylight. They and ε are means over polarisations. The film is free-standing and has that mean ε, and the sunlight is AM1.5G. The sphere is far smaller than the wavelength, and a value for a range is a mean over photon energy. The dip is the lowest clear local minimum from 390 to 750 nm, and its place is only rough.", "The lowest plasmon is taken as the first energy at which ε₁ rises through zero with an ε₂ under 2, or under 5 if that zero is sharp. The strongest peak of energy loss can lie far higher. Over 8 eV ε₁ often grazes zero, so the plasmon can be many eV wide, and another zero could have counted. Its energy hasn't been tested against measurement."], "structure": {"cell": {"a": 5.659, "b": 11.323, "c": 3.977}, "sites": [["Hf", "4g", 0.2438, 0.1225, 0], ["Ir", "2b", 0, 0, 0.5], ["Pt", "2d", 0, 0.5, 0.5], ["Pt", "4g", 0.2504, 0.3755, 0], ["Pt", "4h", 0.0027, 0.7503, 0.5]], "relaxed_in": "r²SCAN", "starting_structure": "a calculated one from the Alexandria database"}, "values": {"unscreened_plasma_energy_of_free_electrons_eV": 3.26, "least_unscreened_plasma_energy_over_polarisations_eV": 3.04, "polarisation_of_plasmon_and_onset": "along a", "lowest_plasmon_eV": 13.57, "interband_onset_eV": null, "reflectance_percent": {"450 nm": 55, "550 nm": 49, "633 nm": 54, "650 nm": 55}, "permittivity_at_633_nm": {"ε1": 10, "ε2": 26}, "dip_in_reflectance": {"wavelength_nm": 540, "reflectance_percent": 49}, "interband_ε2": {"0.5 eV": 30, "0.75 eV": 19, "1 eV": 18, "1.25 eV": 19, "1.5 eV": 24, "2 eV": 24, "3 eV": 30, "5 eV": 12}, "colour_CIELAB": {"L*": 76, "a*": 4, "b*": -4, "C*": 6}, "sunlight_absorbed_by_an_opaque_piece_percent": 47, "daylight_through_a_10_nm_film_percent": 19, "width_of_hyperbolic_range_eV": 0.0, "absorption_of_a_small_sphere_in_water_um2_per_um3": {"400 to 700 nm": 7.3, "700 to 1350 nm": 2.9}, "mean_interband_ε2_from_800_to_2500_nm": 20}, "ground_state": {"method": "r²SCAN", "program": "dft", "energy_above_hull_meV_per_atom": 7, "magnetic_order": "none"}, "notes_on_the_results": {"notes": ["The free electrons' plasma energy is 3.26 eV (3.5 along a, 3.0 along b and 3.2 along c). The plasmon is given for light polarised along a, where the crystal conducts best. That polarisation's ε₁ first rises through zero at 0.64 eV, but with an ε₂ of 23 that is too damped to count as a plasmon. The lowest zero that is sharp, or has little loss, is the plasmon at 13.57 eV.", "Up to 8 eV, the mean ε₂ of the transitions between bands has local peaks of 31 at 1.8 eV and 30 at 2.9 eV. For light polarised along a, the ε₂ of the transitions between bands is already over 1 at 0.3 eV, the lowest energy that is looked at, so no onset is given. A clear window, in which it stays under 1 just above the plasmon, is looked for only where the plasmon lies under 5 eV.", "At 633 nm, depending on the polarisation, it reflects 54% along a, 55% along b and 52% along c, a contrast of 3 points.", "The absorption of a small sphere of it in water has no strong, clear peak between 0.5 and 5 eV, but rises to 40 μm² per μm³ by 5 eV. The sphere's plasmon needs ε₁ near −3.5 and a small ε₂.", "From 3.16 eV to 3.27 eV, ε₁ is negative for one polarisation and positive for another, and that is the widest of several such stretches. But to count as hyperbolic it has to be larger in size than ε₂ in both, and no such range is 0.05 eV wide. Within that stretch it comes nearest at 3.20 eV, where ε is 2.4 + 27i along a, 4.7 + 25i along b and −0.72 + 29i along c."]}, "run_times": {"this_property": ["r²SCAN single point with independent-particle optics (16 atoms, 240 k-points, 120-point k-mesh for the optics, 317 bands, k·p interpolation between the k-points): 9.6 min on 4 vCPUs (Intel Xeon)."]}}